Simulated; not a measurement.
{"formula": "CuScO2", "space_group": "P6_3/mmc", "property": "point defect", "of": {"defect": "Mg on Sc's site"}, "method": {"name": "HSE06 supercell at one k-point, with the atoms held where r²SCAN left them after a search in PBEsol, and corrected for its size", "program": "VASP 6.6.1, with our DFT code for the band gap and the permittivities, and pydefect 0.10.1 for the correction", "known_error": "Only two deep acceptors' levels were checked, which were 0.06 and 0.13 eV deeper than measured."}, "notes": ["Charges from +1 to −1 were calculated, in a supercell of 72 atoms whose images lie 9.6 Å apart. There, at one mean-value k-point, away from Γ, VASP relaxed six defect structures with PBEsol, and then, with r²SCAN, the best at each charge that the defect held. A relaxation stops, often at its first step in the second functional, once it is predicted to gain under 4 meV more in the first or 8 meV in the second, and that gain is counted. One that runs out of steps may have up to 50 meV left. The size correction (after Kumagai and Oba) uses a static permittivity of 8.0 to 14.7 by axis.", "Only the nearest neighbours are listed, so longer bonds may be left out.", "The remaining notes are on the crystal's structure and ground state.", "r²SCAN binds monovalent Cu in oxides too weakly against divalent Cu and the metal, by about 0.1 eV for each Cu atom in our test against measurement. So it makes Cu₂O unstable against CuO and Cu, though the real one is stable.", "r²SCAN puts Cu's and Ag's filled d levels too high, so such a compound's gap is typically 0.8 to 1.5 eV too narrow, and can close."], "caution": "Some of these results are doubtful; see the notes after them.", "values": {"host_band_gap_eV": 3.67, "stable_charges": [0, -1], "transition_levels": [{"charges": "0/-1", "above_valence_band_eV": null, "below_conduction_band_eV": null}]}, "structure": {"cell": {"a": 3.216, "c": 11.351}, "sites": [["Cu", "2c", "1/3", "2/3", 0.25], ["Sc", "2a", 0, 0, 0], ["O", "4f", "1/3", "2/3", 0.0895]], "relaxed_in": "r²SCAN", "starting_structure": "a measured one from the Crystallography Open Database"}, "ground_state": {"method": "r²SCAN", "program": "our DFT code", "energy_above_hull_meV_per_atom": 12, "magnetic_order": "none"}, "notes_on_the_results": {"notes": ["VASP then ran HSE06 on two of the defect's structures and on the perfect cell, with the atoms held. Those are the states that were stable in r²SCAN or might become so, and the hybrid hasn't tested any other charge. The valence-band top is the perfect cell's highest level, moved by r²SCAN's step from its k-point to the true top, and the gap of 3.7 eV is HSE06's by our DFT code.", "A carrier is widely spread in the hybrid. In so small a cell its exchange with itself and the size correction then make its level too deep, so that isn't settled. In our tests such acceptors came out 0.15 to 0.35 eV deeper than measured.", "As the Fermi level rises through the gap, the defect's charge goes from 0 to −1. (0/−1) isn't settled, and came out 0.35 eV above the valence-band top and 3.32 eV below the conduction-band bottom. No positive state was found to be stable in the gap.", "Counting from the valence-band top, the study from r²SCAN's energies, in the same gap, has (0/−1) not settled.", "At a charge of −1, it has 6 O at 2.13 Å, where Sc had 6 O at 2.12 Å. At a charge of 0, with one unpaired electron and 80% of the atoms' spin on six Cu, it has 6 O at 2.13 Å, where Sc had 6 O at 2.12 Å.", "At a charge of 0 a carrier has a wide orbital, which in so small a cell gains up to 0.14 eV too much by exchange with itself, so it may be bound that much less.", "HSE06 often makes so wide a gap too narrow, by a few tenths of an eV or, in the widest, by over 2 eV, so levels may lie further from one edge or both than is given, and one just inside the true gap may be missed."]}, "run_times": {"this_property": ["Our DFT code, r²SCAN single point (8 atoms, 98 k-points): 5 s on 4 vCPUs (AMD EPYC).", "Our DFT code, HSE06 single point with band energies (8 atoms, 98 k-points, bands at 4 k-points): 30 s on 16 vCPUs (AMD EPYC).", "Our DFT code, r²SCAN single point with band energies (8 atoms, 243 k-points, bands at 4 k-points): 5 s on 4 vCPUs (AMD EPYC).", "Our DFT code, r²SCAN DFPT Γ-point phonons, permittivity and Born charges with their ground state (8 atoms, 243 k-points, further k-points of its own for the field's response): 18 s on 16 vCPUs (AMD EPYC).", "pydefect, finite-size charge corrections, 9 runs: 2 to 4 s each on 4 vCPUs, summing to 24 s.", "Its runs, timed or not, include those on the perfect crystal, and the semilocal search for the defect's structures."]}}